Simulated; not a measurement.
{"material": "amorphous As₅Se₆₃Te₃₂", "nominal_atomic_percent": {"As": 5.0, "Se": 63.0, "Te": 32.0}, "how_its_cells_were_made": "A learned potential (a NEP) cooled 6 melts of about 100 atoms (starting temperature 1200 K) at 0.7 K/ps, under 0.3 GPa, and another, PET-MAD, annealed them. VASP, in r²SCAN+rVV10 without spin, then relaxed each glass's atoms and volume at 0 K. The melts were cooled under a load, which was chosen to bring six trial glasses near their measured densities. So fast a quench leaves more disorder than a real glass has, and the composition may really crystallise or unmix.", "cell": "Number 2 of 6. One cell's values scatter about the glass's.", "atoms_in_the_cell": {"As": 6, "Se": 64, "Te": 32}, "structure": {"method": "A learned potential's quench, last relaxed in r²SCAN+rVV10 by our DFT code.", "cubic_cell_side_angstrom": 14.858, "positions_angstrom": {"As": [[9.18, 7.9, 7.91], [13.34, 0.07, 13.91], [4.76, 6.24, 1.12], [6.32, 7.59, 6.27], [14.26, 7.73, 14.38], [7.76, 4.07, 3.5]], "Se": [[11.69, 8.53, 4.59], [2.96, 7.89, 1.31], [0.79, 2.45, 9.96], [3.61, 4.28, 1.85], [3.01, 7.98, 4.47], [6.19, 13.55, 6.69], [6.04, 5.22, 6.86], [9.68, 11.33, 9.51], [0.76, 0.78, 14.57], [4.09, 2.4, 7.77], [0.6, 6.99, 10.99], [8.31, 7.07, 12.89], [13.01, 13.06, 8.54], [9.81, 12.29, 5.96], [0.91, 3.01, 13.96], [7.78, 14.64, 9.9], [14.51, 10.68, 12.64], [5.62, 11.63, 7.93], [11.29, 5.89, 9.21], [11.44, 12.06, 14.21], [11.47, 1.83, 11.4], [9.81, 0.16, 8.83], [6.46, 12.58, 4.55], [9.45, 3.0, 11.4], [2.9, 8.37, 6.87], [4.48, 9.68, 0.77], [10.88, 5.0, 1.08], [13.3, 10.38, 1.48], [6.06, 6.96, 3.02], [13.43, 5.7, 13.34], [13.54, 3.53, 7.12], [3.73, 5.51, 9.34], [6.56, 12.04, 11.77], [3.36, 5.65, 4.81], [10.03, 3.19, 3.56], [7.81, 4.72, 8.31], [6.93, 8.42, 8.48], [14.51, 10.59, 6.81], [8.05, 6.01, 2.12], [11.6, 8.81, 11.63], [6.88, 2.33, 2.01], [4.71, 2.5, 11.27], [4.88, 13.51, 11.04], [12.34, 2.28, 13.58], [14.74, 9.39, 2.94], [13.94, 14.46, 11.68], [1.65, 10.4, 13.82], [10.48, 2.61, 1.31], [4.31, 12.97, 14.7], [2.84, 1.16, 4.34], [5.41, 9.97, 11.79], [4.3, 12.48, 3.63], [11.05, 5.77, 13.75], [13.46, 2.4, 4.06], [1.79, 8.78, 10.05], [12.38, 6.4, 5.27], [0.6, 3.05, 2.96], [13.47, 13.28, 4.49], [8.91, 10.0, 3.01], [10.38, 9.95, 14.29], [8.61, 7.55, 5.58], [5.88, 8.92, 13.86], [0.72, 0.25, 6.71], [6.79, 3.35, 14.76]], "Te": [[3.23, 11.73, 8.91], [4.66, 2.68, 5.24], [4.55, 6.79, 11.36], [4.18, 3.35, 14.37], [3.88, 14.68, 2.42], [14.75, 6.81, 2.01], [11.37, 11.92, 3.98], [12.56, 0.33, 2.97], [2.97, 0.15, 7.96], [14.7, 7.2, 6.2], [11.07, 8.85, 1.8], [0.08, 10.73, 10.06], [7.64, 1.32, 12.07], [12.56, 8.1, 9.35], [10.74, 10.3, 7.44], [13.5, 4.35, 9.48], [9.16, 1.21, 6.59], [1.29, 4.87, 6.39], [1.7, 6.92, 13.34], [4.28, 0.2, 13.09], [9.6, 13.78, 13.63], [9.11, 9.07, 11.06], [8.43, 13.94, 1.29], [7.57, 11.32, 1.36], [11.97, 12.84, 10.86], [13.51, 0.77, 8.12], [2.53, 3.87, 11.03], [14.24, 4.07, 0.94], [1.92, 12.4, 0.53], [6.89, 5.29, 11.84], [9.82, 3.81, 6.96], [2.04, 10.78, 6.42]]}}, "density": {"method": "The volume that VASP's r²SCAN+rVV10 gave after the learned potential's quench.", "known_error": "It was about 4% under the measured density in 32 chalcogenide glasses and films.", "g_per_cm3": 4.85}, "thermal_conductivity": {"method": "Calculated by the harmonic theory of Allen and Feldman, in r²SCAN+rVV10 without spin, by our plane-wave PAW DFT code. That relaxed the cell's atoms again at its volume, to 0.003 eV/Å, and found its force constants by perturbation theory, at 300 eV and Γ. They were interpolated to 4×4×4 wavevectors. The long-ranged forces of the Born charges are left out in this cell, where the filled and empty levels at that k-point, which may be a defect's, lie within 0.5 eV, and the levels there are smeared by 0.05 eV. A mode's diffusivity sums its couplings to the others by the heat flux, and we gave that sum's delta function a Gaussian's standard deviation of 0.3 meV, which is four spacings of the lower half of the modes. The modes have Bose–Einstein statistics, and the structure is frozen at every temperature. Anharmonicity, the long free paths of sound waves, any electrons' heat and a film's interfaces are left out.", "known_error": "It usually reads low, and it failed its check on changes. For about 35 chalcogenide glasses and films at room temperature, it gave a median of about 0.75 of the measured value, and 0.6 to 1.15 for eight in ten. Most bulk selenides read about 0.7, as did Ge₂Sb₂Te₅, the best-measured film, while one laboratory's films and two Te-rich glasses mostly read high. It followed the changes among bulk Ge–Ga–Se glasses, but among like tellurides it did worse than assuming none. Other temperatures are unchecked, and many such glasses soften or crystallise below 600 K.", "cautions": ["Some of these results are doubtful; see the notes after them."], "at_300_k_w_per_m_k": 0.135, "along_x_y_and_z_at_300_k_w_per_m_k": [0.132, 0.149, 0.126], "by_temperature_w_per_m_k": {"100 K": 0.128, "150 K": 0.132, "200 K": 0.134, "250 K": 0.135, "300 K": 0.135, "400 K": 0.136, "500 K": 0.136, "600 K": 0.136}, "notes_on_the_results": {"cautions": ["In this cell, some interpolated modes away from Γ are imaginary, and are left out."]}}, "run_times": ["r²SCAN+rVV10 relaxation, perturbation theory and Allen–Feldman sums in our DFT code (102 atoms): 3,024 s on 16 vCPUs (AMD EPYC)."]}